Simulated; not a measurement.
{"formula": "TaNb2Ir", "space_group": "P4_2/mmc", "property": "surface energy and work function", "of": {"face": "(0 0 1)", "terminations": ["Nb2Ir, with Ta at 1.29 Å beneath it as cut", "Ta, with Nb2Ir at 1.30 Å beneath it as cut"]}, "method": {"name": "r²SCAN on a slab", "program": "dft", "known_error": "In our r²SCAN tests, work functions were 0.2 eV too low on average and up to 0.7 (37 faces of 16 crystals), and five elements' mean surface energies within 21% of measurement; compounds' are untested."}, "notes": ["The surface stress is rough: in our test on one face of a metal, it went from 0.8 to 1.9 N/m with the mesh and the thickness.", "The slab's two sides differ, so its energy and stress are their means, and any pair of numbers is in the order of the terminations.", "The slab is bare and stoichiometric. A learned potential (PET-OMat) chose its cut and starting positions, from which r²SCAN relaxed it, with its middle held. A reconstruction may have been missed, and no other thickness was tried.", "The values leave out spin–orbit coupling."], "values": {"mean_surface_energy_J_per_m2": 2.89, "work_function_eV": [4.43, 3.89], "mean_tensile_surface_stress_averaged_over_directions_N_per_m": 3.6, "outer_atoms_move_out_from_slab_middle_A": [{"Nb": -0.12, "Ir": -0.26}, {"Ta": -0.12}]}, "structure": {"cell": {"a": 5.13, "c": 5.181}, "sites": [["Ta", "2e", 0, 0, 0.25], ["Nb", "4k", 0.2492, 0.5, 0.5], ["Ir", "2c", 0, 0.5, 0]], "relaxed_in": "r²SCAN", "starting_structure": "a calculated one from the Open Quantum Materials Database", "slab": {"atoms": 24, "thickness_A": 15.5, "surface_cell": {"a": 5.13, "b": 5.13, "gamma": 90.0}}}, "ground_state": {"method": "r²SCAN", "program": "dft", "energy_above_hull_meV_per_atom": 0, "magnetic_order": "none"}, "notes_on_the_results": {"notes": ["The cut breaks 15.2 Nb–Ir (2.89 Å), 15.2 Nb–Nb (3.17 Å), 15.2 Ta–Nb (3.14 Å), 7.6 Ta–Ir (2.87 Å) and 3.8 Ta–Ta (2.59 Å) bonds per nm², for the two new faces together.", "Another cut of this face gives 2.92 J/m², as the mean of its two sides.", "Another cut of this face gives 2.92 J/m²."]}, "run_times": {"this_property": ["The learned potential PET-OMat, first guess at the structure, which DFT may not use (8 atoms): 10 s on 4 vCPUs (AMD EPYC).", "The learned potential PET-OMat, screening and relaxations of candidate slabs, 3 runs (at most 112 atoms): from 36 s (1 face) to 4.0 min (12 faces) on 16 vCPUs, summing to 5.2 min.", "r²SCAN relaxation in a fixed cell, 7 runs (cell with vacuum): from 64 s (24 atoms, 56 k-points, 6 steps) to 3.2 min (48 atoms, 24 k-points, 8 steps) on 16 vCPUs (Intel Xeon), summing to 12 min.", "r²SCAN single point, 11 runs: from 19 s (16 atoms, 832 k-points) to 4.2 min (48 atoms, 66 k-points, cell with vacuum) on 16 vCPUs, summing to 13 min.", "r²SCAN single point, 3 runs (8 atoms): from 51 s (1,573 k-points) to 2.2 min (1,584 k-points) on 4 vCPUs (Intel Xeon), summing to 4.5 min.", "Together these used 8.4 vCPU-hours.", "These runs were for 7 cuts of its faces together."]}}